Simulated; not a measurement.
{"step": "WOCl4* + Si* → WOCl3* + SiCl*", "covered_by": "Si*, 18 in the cell, or 14.5 a nm²", "face": "tetragonal WSi₂(112)", "about": "Part of a network of reactions for the thermal atomic layer deposition of WSi2 on itself. The slab was cut from the crystal at rev-vdW-DF2's lattice (a = 3.226, c = 7.858 Å), and is 8.4 Å thick, with its lowest 57% of atoms held and Si outermost. In rev-vdW-DF2 it had the lowest surface energy of 19 endings of 9 low-index faces that aren't polar, each in its smallest cell, at chemical potentials midway between those of the film's equilibria with its two neighbouring solids. In rev-vdW-DF2's tests of this slab with Cl, CO and an adatom, a finer k-mesh than the energies' moved an energy of adsorption by up to 0.005 eV (0.3%), a wider cell (where the site was the same) by 0.04 eV (2.4%), and more held layers by 0.09 eV (5.5%), where the percentages are of those energies' mean size. Its outer atoms shift off their symmetric places, in patterns that lie within 0.02 eV a cell of one another. The film is taken to be this form of the crystal, though it may grow in another, or be amorphous.", "method": "Plane-wave PAW DFT in our DFT code. rev-vdW-DF2 made the structures and vibrations, from starts that learned potentials proposed, and r²SCAN+rVV10, optB88-vdW and RPBE are single points on those structures. optB88-vdW is close kin to rev-vdW-DF2, so their agreement shows little. RPBE has no dispersion, so it binds large fragments too weakly, to the slab and to each other. A star marks what is adsorbed. Energies are electronic, with no zero-point energy unless they say so. PET-MAD ran with D3 dispersion. The slab is W24Si60, with its lowest 48 atoms held, in a cell of 1.24 nm² by 27.5 Å, with a dipole correction. Its k-mesh is 2×2 shifted for structures and 3×3 for energies, which are extrapolated from a Gaussian smearing of 0.2 eV. Each energy had a search for lower electronic states. rev-vdW-DF2's also tested for a magnet, and the other methods have spin only where it found one. In a bond or a structure the slab's atoms are marked (s) and the layer's (l), and z is from the slab's highest atom under the layer alone. Atoms count as bonded within 1.22 times the sum of their covalent radii plus 0.1 Å, and hollows of different stacking aren't told apart. Wavenumbers are with the slab held still, so by the reduced mass the stretch of a bond to one of its atoms is too low, by up to about half where that atom is much the lighter. The layer is held still too, so the stretch of a heavy atom's bond to one of its light atoms can be several times too low. The layer serves as the surface. Its atoms stay near their places in the lowest arrangement found in which all touch the slab, and none of the slab's moves by over about 1.8 Å. Each energy is taken against that layer alone. Whatever the equation names is added to the whole layer. Whether such a layer would form, or last at a process's temperature, isn't tested here. Each reactant and product is at its lowest found, in a cell of its own with the whole layer.", "the_layer_alone_in_rev-vdW-DF2": {"copies_by_their_bonds": {"Si to 1 Si": 7, "Si to 2 Si and 1 W": 6, "Si to 2 Si": 2, "Si to 1 Si and 1 W": 1, "Si to 3 Si and 1 W": 1, "Si to 3 Si": 1}, "contacts_of_bonding_length_between_copies": {"Si–Si": 27}, "it_rebuilds_the_face": "It moves atoms of the slab by up to about 1.4 Å."}, "search": "The learned potential PET-MAD began 18 scans and 40 guesses with the bonds half made, and refined the lowest. DFT tried 2 of its lowest paths, and a lower one may exist. Moves between sites are taken to be faster than the step.", "known_errors": ["Against 15 barriers of small molecules on Ru, Rh, Ir and NiAl, derived from measurements (three are those of functionals that match molecular beams, one of them RPBE), the mean absolute error was 0.41 eV (46% of the mean size) in rev-vdW-DF2, 0.50 (55%) in r²SCAN+rVV10, 0.35 (39%) in optB88-vdW and 0.16 (18%) in RPBE. On average rev-vdW-DF2 put the 7 from the gas 0.56 eV (77%) too low, the 5 splittings on the surface 0.29 eV (31%) too low and the 3 recombinations 0.28 eV (22%) too high. In rev-vdW-DF2, 29 differences between them of over 0.2 eV (0.87 on average) were 58% off, and 86% had the right sign. So rev-vdW-DF2 missed our pass mark (0.2 eV and 25%, with differences under 50% off and 85% right in sign). RPBE met it. Trends between faces are barely tested. No measured case had a halogen, a precursor or a large ligand, or was on Mo or a silicide.", "In all 26 whole reactions that were checked against tabulated enthalpies (of metal halides, carbonyls and RuO₄), all four methods put the way from the gaseous precursor to the film too far uphill, by a mean 1.6 to 1.9 eV a molecule (47% to 57% of the mean size). Their spread doesn't show this error, and how it's shared among the steps is unknown.", "That check is of clean faces. Among spectators only two values were checked, water's binding among O on Ru and CO's barrier to burning among O on Rh (with 0.44 of a layer, against the measured 0.5), and the mean absolute error was 0.18 eV (20% of the mean size) in rev-vdW-DF2, 0.33 (37%) in r²SCAN+rVV10, 0.18 (21%) in optB88-vdW and 0.27 (30%) in RPBE. These are too few for a pass.", "A lower arrangement may exist. A fragment that is no step's reactant has seldom had such a start.", "Of 161 random states and tops on covered faces, a search twice as long from another seed found one lower by over 0.1 eV for 29 (18%), by 1.12 eV at most, and only a higher one for 25. It found one for 1 of the 2 that had none.", "In 14 random cases with no spin in the narrower cells, VASP's r²SCAN+rVV10 gave the saddles' heights over their two ends within 0.008 eV of this program's on average (1.0% of their mean size), and 0.04 eV at worst."], "outcome": "On the lowest proposed path DFT couldn't converge this step's saddle, so the barrier is only an estimate, which may be too high or too low. The top is no stationary point: DFT relaxed it with its reacting coordinates held where PET-MAD's path was highest, and with springs on any other bond within the adsorbate that was about to part. ", "top_above_the_reactants_eV": {"clean": {"rev-vdW-DF2": 0.46, "r²SCAN+rVV10": 0.48, "optB88-vdW": 0.56, "RPBE": 0.6}}, "top_above_the_products_eV": {"clean": {"rev-vdW-DF2": 1.08, "r²SCAN+rVV10": 1.31, "optB88-vdW": 1.14, "RPBE": 1.05}}, "reaction_energy_eV": {"clean": {"rev-vdW-DF2": -0.62, "r²SCAN+rVV10": -0.84, "optB88-vdW": -0.58, "RPBE": -0.45}}, "in_rev-vdW-DF2": {"apart": {"WOCl4*": "W to 4 Si; Cl to 1 Si (×3); O to 1 Si", "Si*": "Si to 3 Si", "WOCl3*": "W to 2 Si; Cl to 1 Si; O to 1 Si", "SiCl*": "Si to 3 Si"}, "at_the_top": {"bonds_to_the_slab_Å": {"W1–Si(l)": [2.62], "O6–Si(l)": [1.69], "Si7–Si(l)": [2.35, 2.45, 2.48]}, "own_bonds_Å": {"W1–Cl2": 2.45, "W1–Cl3": 2.42, "W1–Cl4": 2.33, "W1–Cl5": 2.29, "W1–O6": 1.88}, "bader_charge_e": -1.05, "bader_charges_e": {"W1": 1.96, "Cl2": -0.5, "Cl3": -0.53, "Cl4": -0.51, "Cl5": -0.43, "O6": -1.3, "Si7": 0.26}, "work_function_eV": {"the_layer_alone": 4.77, "with_it": 5.31}, "moment_of_the_cell_μB": 0.61, "wavenumbers_cm-1": "63i 44 54 56 67 83 97 140 163 169 182 193 202 208 249 275 298 328 362 368 713"}}, "notes": ["The equation's Si* is a further atom on the whole layer, which is often bound more weakly than the layer's own, and its coverage isn't the layer's. Handing the same piece to the layer's own atoms is another step, the plain splitting."], "doubts": ["Some of these results are doubtful; see the notes after them."], "notes_on_the_results": {"doubts": ["WOCl4* moves distant atoms of the slab or the layer by up to 0.45 Å, so its energy may include a change of the face itself.", "In rev-vdW-DF2 1 of 5 starts of WOCl4* on the clean face didn't stay as they were. The lowest of those became WOCl2* + 2 Cl*, 1.57 eV below the given state, which may be short-lived.", "WOCl3* moves an atom of the slab or the layer by 1.17 Å, so it doesn't simply lie on the face as that was cut.", "WOCl3* on the clean face moves an atom of the slab by 1.48 Å, so it doesn't simply lie on the face as that was cut.", "In rev-vdW-DF2 2 of 5 starts of WOCl3* on the clean face didn't stay as they were. The lowest of those became WOCl2* + Cl*, 0.33 eV below the given state, which may be short-lived.", "SiCl* moves an atom of the slab or the layer by 1.36 Å, so it doesn't simply lie on the face as that was cut.", "The top moves distant atoms of the slab or the layer by up to 0.58 Å, so its energy may include a change of the face itself.", "Another path has a saddle in rev-vdW-DF2, at +1.03 eV from this top."]}, "run_times": ["a search for a fragment's layers with the learned potential PET-MAD (113 atoms): 3,032 s on 16 vCPUs (AMD EPYC).", "anneals by molecular dynamics, and relaxations with a learned potential, and not DFT (102 atoms): 103 s on one shared H100.", "relaxations with a learned potential, and not DFT (102 atoms): 2 s on one shared H100.", "rev-vdW-DF2 relaxation of a slab in our DFT code, 5 runs (102 atoms): 54 to 131 s each on 16 vCPUs (AMD EPYC, Intel Xeon).", "rev-vdW-DF2 single point on a slab in our DFT code, with a search for lower electronic states, 4 runs (102 to 109 atoms): 28 to 327 s each on 16 vCPUs (AMD EPYC).", "a search for a fragment's poses with the learned potential PET-MAD (108 atoms): 2,324 s on 16 vCPUs (Intel Xeon).", "a search for a step's saddles with the learned potential PET-MAD (109 atoms): 2,952 s on 16 vCPUs (AMD EPYC).", "rev-vdW-DF2 search for a saddle and its ends in our DFT code, with the learned potential PET-MAD choosing the steps (109 atoms): 12,803 s on 16 vCPUs (Intel Xeon).", "r²SCAN+rVV10 single point on a slab in our DFT code, with a search for lower electronic states (102 atoms): 154 s on 16 vCPUs (AMD EPYC).", "optB88-vdW single point on a slab in our DFT code, with a search for lower electronic states (102 atoms): 45 s on 16 vCPUs (AMD EPYC).", "RPBE single point on a slab in our DFT code, with a search for lower electronic states (102 atoms): 51 s on 16 vCPUs (AMD EPYC).", "r²SCAN+rVV10 single point on a slab in our DFT code, with a search for lower electronic states (109 atoms): 515 s on 32 vCPUs (Intel Xeon).", "optB88-vdW single point on a slab in our DFT code, with a search for lower electronic states (109 atoms): 137 s on 32 vCPUs (AMD EPYC).", "RPBE single point on a slab in our DFT code, with a search for lower electronic states (109 atoms): 102 s on 32 vCPUs (AMD EPYC).", "rev-vdW-DF2 force constants of an adsorbate by finite differences in our DFT code, 2 runs (109 atoms): 459 to 478 s each on 16 vCPUs (AMD EPYC, Intel Xeon)."]}